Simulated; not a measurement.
{"formula": "Ca3CePu2N6", "space_group": "C2/m", "property": "electric field gradients and quadrupole couplings", "method": {"name": "r²SCAN", "program": "dft", "known_error": "In our tests on 74 crystals, none a known magnet or with a U, 83 quadrupole couplings lay typically 10% from the measured ones, but small ones can be far off, and in four salts with nearly degenerate d orbitals Fe's Mössbauer splittings were mostly 1.6 to 3 times too large."}, "notes": ["The gradients are for atoms at rest. Vzz is the tensor's principal value of largest size. A coupling is the size of eQVzz/h, for the isotope's tabulated quadrupole moment Q (Stone, IAEA, INDC(NDS)-0833, 2021). A site's number counts its element's sites in the structure's order.", "Spin–orbit coupling is left out, which can move the gradients at and beside Ce and Pu. In our tests it moved some heavy elements' by next to nothing, and Bi's in Bi₂Se₃ by over half.", "The gradients are those of the magnetic state, whose order, uneven filling of the orbitals or slight distortion can give a site a gradient or an asymmetry that the structure's symmetry forbids. Where it makes a site's atoms differ, the largest is given. An NQR line leaves out the hyperfine field of that order, which would split it.", "The remaining notes are on the crystal's structure and ground state.", "A partly filled 5f shell has several states in r²SCAN, and a calculation can end in one that is up to 0.1 eV per atom above the lowest, with another gap and another ranking of the magnetic orders.", "r²SCAN puts the filled 5f levels of plutonium too high and the empty ones too low, so the real gap may be much wider than r²SCAN's.", "r²SCAN can choose the wrong magnetic order, or give one to a crystal that really has none."], "caution": "The crystal's structure or ground state is in some doubt; see the notes after the results.", "structure": {"cell": {"a": 15.327, "b": 3.519, "c": 6.979, "beta": 102.68}, "sites": [["Ca", "2a", 0, 0, 0], ["Ca", "4i", 0.3336, 0, 0.6666], ["Ce", "2c", 0, 0, 0.5], ["Pu", "4i", 0.3331, 0, 0.1657], ["N", "4i", 0.1632, 0, 0.6056], ["N", "4i", 0.1728, 0, 0.063], ["N", "4i", 0.4935, 0, 0.2632]], "relaxed_in": "r²SCAN", "starting_structure": "a calculated one from the Alexandria database"}, "values": {"sites": {"Ca1": {"Vzz_1e21_V_per_m2": -1.37, "asymmetry": 0.74, "isotope": "43Ca", "quadrupole_coupling_size_MHz": 1.35, "highest_NQR_line_MHz": 0.272}, "Ca2": {"Vzz_1e21_V_per_m2": -1.32, "asymmetry": 0.5, "isotope": "43Ca", "quadrupole_coupling_size_MHz": 1.31, "highest_NQR_line_MHz": 0.273}, "Ce": {"Vzz_1e21_V_per_m2": null}, "Pu": {"Vzz_1e21_V_per_m2": null}, "N1": {"Vzz_1e21_V_per_m2": 0.44, "asymmetry": 0.49, "Vzz_axis": "at 53° to its shortest bond (to Pu)", "isotope": "14N", "quadrupole_coupling_size_MHz": 0.219, "highest_NQR_line_MHz": 0.191}, "N2": {"Vzz_1e21_V_per_m2": 0.55, "asymmetry": 0.42, "Vzz_axis": "at 62° to its shortest bond (to Pu)", "isotope": "14N", "quadrupole_coupling_size_MHz": 0.27, "highest_NQR_line_MHz": 0.231}, "N3": {"Vzz_1e21_V_per_m2": 1.04, "asymmetry": 0.54, "Vzz_axis": "at 37° to its shortest bond (to Pu)", "isotope": "14N", "quadrupole_coupling_size_MHz": 0.513, "highest_NQR_line_MHz": 0.454}}}, "ground_state": {"method": "r²SCAN", "program": "dft", "energy_above_hull_meV_per_atom": 0, "magnetic_order": "ferromagnetic"}, "notes_on_the_results": {"notes": ["In 10²¹ V/m², Vzz comes out as +14.5 (asymmetry 0.11) at Ce and +35.4 (asymmetry 0.08) at Pu. That isn't given as a value, since the f shell may be partly filled, and this calculation can't be relied on for which of its orbitals are filled.", "By Löwdin's projections, N1's p orbital along the axis of Vzz holds 1.37 electrons, and the two across it 1.37 each on average; N2's p orbital along the axis of Vzz holds 1.36 electrons, and the two across it 1.37 each on average; N3's p orbital along the axis of Vzz holds 1.36 electrons, and the two across it 1.38 each on average. These counts move charge from anions to cations, so they compare only between sites with like neighbours, and to about 0.03 electron. In our tests an imbalance of under 0.2 electron followed the gradient poorly.", "The remaining notes are on the crystal's structure and ground state.", "The ground state's moments on plutonium are the spins alone, without the orbital moments that spin–orbit coupling brings. The real moments on plutonium, and their order, may be quite different, or they may vanish."]}, "run_times": {"this_property": ["r²SCAN single point with electric field gradients (12 atoms, 270 k-points, spin-polarised): 30 s on 16 vCPUs (AMD EPYC).", "r²SCAN single point (12 atoms, 270 k-points, spin-polarised): 60 s on 16 vCPUs (Intel Xeon).", "Together these used 24 vCPU-minutes."]}}